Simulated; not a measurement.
{"film": "amorphous In–Ga–Zn oxide (In:Ga:Zn = 2:1:2)", "defect": "one added H", "method": "Plane-wave PAW DFT in VASP 6.6.1, with the potentials In_d, Ga_d_GW, Zn, O and H, at 450 eV, in a periodic amorphous cell of about 72 metal atoms, made self-consistent at the one k-point (¼, ¼, ¼). Each run begins with a rough one in PBEsol, which in a charged cell gives a BRMIX warning, as it starts from neutral atoms. Every run is a single point at a structure that r²SCAN relaxed in our DFT code, in a cell that a learned potential had quenched. A defect's structure is a minimum from a search about one site. It needn't be the lowest there, nor its charge the stable one. The cell has one defect for about 100 O, and a uniform background cancels any charge. Its O are matched to the perfect film's by the least movement, which also names any vacant site, and a distance from the defect is from the nearest of that site and its H. r²SCAN and LAK are meta-GGAs, and HSE06 is a screened hybrid. A quadrupole coupling, as NMR sees it, is C_Q = eQV_zz/h, where V_zz is the largest principal value in size of the electric field gradient at the nucleus, with the atoms at rest and no spin. η is that tensor's asymmetry, from 0 to 1, and near 1 the sign of C_Q means little. Q is 2.85783 for ²H, −25.58 for ¹⁷O, 772 for ¹¹⁵In, 107 for ⁷¹Ga and 122 for ⁶⁷Zn, in mb (Pyykkö, Mol. Phys. 116, 1328, 2018), the last good to 8%. The cores are frozen, so their polarisation is left out. The atoms described are any H, any hydroxyl's O, the nearest metal to any H on metal and, where electrons are trapped, the nearby metal or pair of metals whose spheres gain most s electrons in r²SCAN. Beside an H, those must also match the metals that hold the electrons in our DFT code. If that leaves no O or no metal, the most changed one is added, which is that within 4 Å whose 1s level the defect moves most, up or down. In, Ga and Zn count as bonded to O within 2.65, 2.35 and 2.5 Å, and to H within 2.45, 2.2 and 2.25, and H to O within 1.3.", "film's_making": "The film is modelled by 7 cubic, periodic and stoichiometric cells of 161 atoms, with no surface and no hydrogen of their own. A learned potential cooled each from a melt, at 10 K/ps from 1,900 to 700 K, at no pressure. 1 more of this film's cells was dropped for beginning to crystallise. r²SCAN relaxed the cells to zero pressure, though a cube keeps a shear stress of about 1 GPa, and aged them: it put a vacancy (neutral, and +2) or a proton at each O, or a hydride beside each metal atom, relaxed, undid that and relaxed again, and kept any form that was over 0.04 eV lower with no O–O or metal–metal bond. A wider search can still find lower ones. A sputtered or ALD film isn't made so, and its structure may differ.", "known_errors": "Against PySCF's r²SCAN with all electrons in 11 small molecules, the gradients at In, Ga and Zn were on average 10 to 12% too small with the usual potentials, and 2 to 4% with semicore ones, which free the next s and p shells. With either they were about 4% too small at O, and 3% too large at H. In four cells of amorphous InGaZnO₄, semicore potentials raised In's by 10%, Ga's by 9% and Zn's by 4%. No value here is corrected for that. In five defects' cells with the usual potentials, a cutoff of 600 eV or four k-points moved an element's in r²SCAN by under 1% on average. No larger cell was tried, and no second code has repeated a film.", "lab_check": "Against seven measured couplings of Zn, Ga and O in crystalline oxides and hydroxides, r²SCAN's median miss was 20%, which misses our bar of 15%, LAK's 20% and HSE06's 18%. r²SCAN's were 20 to 26% too small at three Ga, 43% at the one Zn, and up to 17% too large at three O. With semicore potentials, which we tried afterwards, its median miss was 18%. We found none at In or H, or in a film.", "series": "Quadrupole couplings: added H atoms in amorphous In–Ga–Zn oxide (In:Ga:Zn = 2:1:2)", "cell": {"name": "cell 4, site 93", "atoms_with_no_defect": "In28 Ga14 Zn28 O91", "side_Å": 12.72, "film's_density_g/cm³": 6.03}, "charge": "−1", "hydrogen_is": "H on metal", "atoms_within_4_Å_of_the_defect_or_described_below,_by_their_numbers_in_this_cell,_xyz_in_Å": "H 161: 0.00 0.00 0.00; In 23: 1.05 -0.59 1.34; Zn 43: -0.93 1.31 0.83; O 75: -1.74 -1.28 -1.21; O 77: 0.41 2.48 -0.39; O 115: -0.82 0.01 2.48; O 71: 1.03 -0.39 -2.43; O 78: 2.49 -1.67 0.14; In 13: 1.15 1.69 -2.19; O 93: -2.53 1.72 -0.05; O 122: 2.23 0.96 1.95; Zn 46: -0.66 -1.09 -2.85; Zn 64: 1.81 -2.03 -1.73; In 19: -3.30 -0.10 -0.72; O 100: -0.51 2.61 2.27; O 156: 0.92 -2.26 2.54; In 3: 1.55 2.87 1.42; In 10: -1.28 -3.30 -0.83; In 18: -2.25 -1.48 2.45; O 145: -1.60 -3.06 1.25; O 128: 0.93 -3.60 -0.92; O 159: 3.19 1.17 -1.96; Zn 69: 1.90 -3.36 0.99; O 81: -3.72 -0.45 1.37", "about_this_form": ["This form came from a search for H on metal, which usually isn't the lowest at this charge: in r²SCAN a hydroxyl beside a metal–metal bond is often lower."], "nuclei": [{"nucleus": "²H of atom 161", "is": "an H on metal", "neighbours_(and_how_many_O_each_metal_has)": "In at 1.80 Å (4 O), Zn at 1.80 Å (4 O); nearest O at 2.48 and 2.55 Å", "C_Q_MHz": {"r²SCAN": 0.041, "LAK": 0.043, "HSE06": 0.042}, "η": {"r²SCAN": 0.79, "LAK": 0.79, "HSE06": 0.82}}, {"nucleus": "¹⁷O of atom 145", "is": "the most changed O within 4 Å", "neighbours_(and_how_many_O_each_metal_has)": "In at 2.08 Å (4 O), In at 2.10 Å (6 O), In at 2.12 Å (6 O)", "from_the_defect_Å": 3.67, "in_the_perfect_film": "In at 2.14 Å (5 O), In at 2.15 Å (6 O), In at 2.18 Å (6 O), Ga at 2.28 Å (5 O)", "moved_from_there_Å": 0.54, "in_the_perfect_film_in_r²SCAN": {"C_Q_MHz": 3.03, "η": 0.32}, "C_Q_MHz": {"r²SCAN": 4.65, "LAK": 4.22, "HSE06": 4.96}, "η": {"r²SCAN": 0.46, "LAK": 0.46, "HSE06": 0.46}}, {"nucleus": "¹¹⁵In of atom 23", "is": "the nearest metal to an H on metal", "neighbours": "O at 2.04, 2.06, 2.16 and 2.27 Å; H at 1.80 Å; nearest metal Zn at 2.78 Å", "from_the_defect_Å": 1.8, "in_the_perfect_film": "O at 2.04, 2.08, 2.11, 2.20 and 2.40 Å; nearest metal Zn at 2.96 Å", "moved_from_there_Å": 0.23, "in_the_perfect_film_in_r²SCAN": {"C_Q_MHz": 257, "η": 0.53}, "C_Q_MHz": {"r²SCAN": -183, "LAK": -184, "HSE06": -194}, "η": {"r²SCAN": 0.6, "LAK": 0.59, "HSE06": 0.58}}], "other_atoms_within_4_Å": {"columns": "the atom (and its neighbours), its distance from the defect in Å, C_Q in MHz in the perfect film in r²SCAN, the same here in r²SCAN, LAK and HSE06, and η here in r²SCAN", "rows": ["Zn 43 (4 O and 1 H, was 4 O) 1.80 -24.6 -15.2 -15.1 -15.8 0.44", "O 75 (In2Zn) 2.48 -5.37 5.67 5.36 5.86 0.87", "O 77 (In2Zn2, was In3Zn) 2.55 -3.32 -4.20 -4.02 -4.44 0.47", "O 115 (In3Zn, was In2Zn) 2.61 4.29 2.42 2.29 2.57 0.91", "O 71 (InZn2) 2.66 4.68 5.08 4.77 5.25 0.65", "O 78 (InZn3) 3.00 -3.91 -2.60 -2.37 -2.77 0.73", "In 13 (5 O) 3.00 168 -181 -179 -194 0.78", "O 93 (InZn2) 3.06 5.26 4.47 4.09 4.67 0.69", "O 122 (In3) 3.11 3.59 3.77 3.38 4.05 0.26", "Zn 46 (4 O) 3.12 29.1 25.2 25.4 25.8 0.81", "Zn 64 (4 O) 3.22 22.8 21.8 22.1 22.0 0.94", "In 19 (5 O) 3.38 -190 -175 -174 -188 0.77", "O 100 (In3Zn) 3.50 -1.74 -2.17 -2.11 -2.27 0.65", "O 156 (In3Zn) 3.52 3.75 3.80 3.58 3.95 0.58", "In 3 (6 O) 3.56 -54 -88 -87 -94 0.13", "In 10 (6 O) 3.64 155 186 184 195 0.77", "In 18 (4 O, was 5 O) 3.64 -210 195 193 207 0.87", "O 128 (InZn3) 3.83 -3.43 -3.36 -3.22 -3.50 0.96", "O 159 (In2Ga) 3.92 5.33 5.33 4.91 5.59 0.64", "Zn 69 (6 O) 3.99 -26.3 -30.9 -31.4 -31.9 0.77", "O 81 (In2GaZn) 3.99 1.30 -2.16 -2.09 -2.26 0.44"]}, "run_times": ["r²SCAN ground state, with core levels and field gradients, in VASP, 2 runs (161 to 162 atoms): 391 to 863 s each on 16 vCPUs (AMD EPYC, Intel Xeon).", "LAK ground state, with core levels and field gradients, in VASP (162 atoms): 761 s on 16 vCPUs (AMD EPYC).", "HSE06 ground state, with core levels and field gradients, in VASP (162 atoms): 2,416 s on 16 vCPUs (AMD EPYC)."]}